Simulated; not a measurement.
{"formula": "CrN", "space_group": "Fm-3m", "property": "relaxed structure and ground state", "method": {"name": "r²SCANh", "program": "dft", "in_general": "The crystal is relaxed with density functional theory in a plane-wave PAW code, using r²SCANh, a hybrid of r²SCAN with a tenth of exact exchange, with spin. DFT starts from a learned potential's guess (PET-MAD or PET-OMat) where that lies near the starting structure, and from the starting structure too where the guess goes far. A few collinear magnetic orders are tried wherever a moment survives, and the relaxation keeps the starting symmetry unless such an order lowers it. All this is at 0 K, for perfectly ordered crystals, without zero-point energy, spin–orbit coupling, a Hubbard U or long-range dispersion forces. Here r²SCAN relaxes each crystal first and searches its magnetic orders. r²SCANh then relaxes it again on a coarser k-mesh, and its energy is corrected to the usual mesh by the change that r²SCAN shows between the two. That leaves an error of about 2 meV per atom in an insulator, and up to 20 in a metal. Where both functionals give a crystal no moments and a gap of over 0.15 eV, and r²SCAN shows that the coarser mesh displaces its structure, that is corrected in the same way."}, "structure": {"cell": {"a": 4.146}, "sites": [["Cr", "4a", 0, 0, 0], ["N", "4b", 0.5, 0.5, 0.5]], "relaxed_in": "r²SCANh", "starting_structure": "a measured one from the Crystallography Open Database", "before_relaxation": {"space_group": "Fm-3m", "cell": {"a": 4.148}, "sites": [["Cr", "4a", 0, 0, 0], ["N", "4b", 0.5, 0.5, 0.5]]}}, "values": {"volume_Å3_per_atom": 8.91, "density_g_per_cm3": 6.15, "formation_energy_eV_per_atom": -0.928, "band_gap_eV": 1.24, "least_direct_gap_eV": 1.65, "magnetic_order": "antiferromagnetic", "net_spin_moment_μB_per_formula_unit": 0.0, "largest_atomic_spin_moment_μB": 2.41}, "measured": ["Measured at an unlisted temperature: a = 4.148 Å (Nolze et al., Mineralogical Magazine, 2006; COD 9016422). The relaxed volume is 0.1% smaller."], "notes_on_the_results": {"notes": ["Relaxed CrN: space group Fm-3m, 2 atoms in the primitive cell, 8.91 Å³ per atom, 6.15 g/cm³", "Neighbours: Cr has 6 N at 2.07 Å and 12 Cr at 2.93 Å [CrN₆ octahedron]. N has 6 Cr at 2.07 Å.", "Formation energy: −0.928 eV per atom, from antiferromagnetic bcc Cr (space group Im-3m) and N₂ molecules.", "Magnetism: antiferromagnetic, with no net moment. Spins are opposed in half of the Cr–Cr pairs at 2.93 Å and in 2/3 at 4.15 Å. The spins form (110) layers 1.5 Å apart, two up and two down. The pairs that N bridges at over 140° are Cr–N–Cr at 4.15 Å (180°), 2/3 opposed. The moments within atomic spheres, whose radii are about 0.4 of each atom's shortest bond and so grow with it, are Cr ±2.41 μB. r²SCAN searched the magnetic orders from nine collinear starts, and its best with opposed spins was then relaxed in r²SCANh, as were parallel spins. In r²SCANh it lies 214 meV per Cr below them. In r²SCAN itself, the best order with opposed spins lies 249 meV per Cr below parallel spins.", "This order strains the crystal by up to 1.4% and shifts atoms by up to 0.07 Å, which is averaged out in the structure above.", "r²SCAN had relaxed the crystal to 8.88 Å³ per atom.", "Band gap (r²SCANh): 1.24 eV, indirect. The least direct gap is 1.65 eV. That is in the zone of the magnetic cell, which is 4 times as large as the crystal's primitive cell and folds its bands. On this structure r²SCAN's gap is 0.25 eV, and its least direct gap is 0.60 eV."]}, "run_times": {"this_calculation": ["r²SCAN single point, 20 runs: from 2 s (2 atoms, 8×8×8 k-mesh, spin-polarised) to 44 s (8 atoms, 540 k-points, spin-polarised) on 4 vCPUs (Intel Xeon), summing to 4.3 min.", "r²SCAN single point, 2 runs (8 atoms, spin-polarised): 7 s (600 k-points) and 8 s (1,024 k-points, light settings) on 16 vCPUs (Intel Xeon).", "r²SCAN relaxation, 5 runs (spin-polarised): from 8 s (4 atoms, 500 k-points, 5 steps) to 56 s (2 atoms, 22×22×22 k-mesh, 4 steps) on 4 vCPUs (Intel Xeon), summing to 2.8 min.", "r²SCAN relaxation, 3 runs (8 atoms, spin-polarised, 7 steps): from 14 s (486 k-points) to 26 s (240 k-points) on 16 vCPUs (Intel Xeon), summing to 55 s.", "r²SCANh single point, 5 runs (spin-polarised): from 8 s (2 atoms, 432 k-points) to 84 s (8 atoms, 108 k-points) on 16 vCPUs (Intel Xeon), summing to 2.8 min.", "PBEsol+U single point, 12 runs (spin-polarised): from 1 s (2 atoms, 5×5×5 k-mesh) to 10 s (8 atoms, 32 k-points) on 4 vCPUs (Intel Xeon), summing to 55 s.", "PBEsol+U search for the lowest filling of the orbitals, 2 runs (spin-polarised, light settings): 1 s (2 atoms, 5×5×5 k-mesh) and 5 s (8 atoms, 32 k-points) on 4 vCPUs (Intel Xeon).", "r²SCANh relaxation, 2 runs (spin-polarised): 17 s (2 atoms, 432 k-points, 3 steps) and 2.1 min (8 atoms, 108 k-points, 5 steps) on 16 vCPUs (Intel Xeon).", "r²SCAN single point with band energies (8 atoms, 540 k-points, bands at 295 k-points, spin-polarised): 32 s on 16 vCPUs (Intel Xeon).", "r²SCAN single point with band energies, 2 runs (8 atoms, 540 k-points, spin-polarised): 35 s (bands at 20 k-points) and 70 s (bands at 45 k-points) on 4 vCPUs (Intel Xeon).", "r²SCANh single point with band energies (8 atoms, 108 k-points, bands at 9 k-points, spin-polarised): 70 s on 16 vCPUs (Intel Xeon).", "Together these used 2.8 vCPU-hours."]}}